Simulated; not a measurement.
{"formula": "Rh5Pt12Ag", "space_group": "C2/m", "property": "relaxed structure and formation energy", "method": {"name": "r²SCAN", "program": "dft", "known_error": "On alloys and other crystals with few anions or none in our tests, it missed measured formation enthalpies by 0.05 eV per atom and volumes by 1.5% on average. Its competing phases and elements may have used any of our builds. Put on one zero, their energies agreed within 0.13 meV per atom in nine of ten, but about one magnetic run in fifty ended in another state."}, "notes": ["A learned potential took the relaxation's first steps, and DFT finished it. No distortion of lower symmetry was looked for, except any that an order of spins or orbitals brings, so the crystal may be unstable against one.", "The values with spin–orbit coupling rest on a further run, with no atom moved and the spins started along c. All the others leave it out.", "The hull is built from a list of measured and predicted phases of these elements, in the same method. Most of those were relaxed by a learned potential and then loosely by DFT, which in a few left the potential's cell as it was.", "In our tests the cohesive energies of 22 transition metals missed by 0.4 eV per atom on average, and a compound carries its elements' errors in proportion.", "The states at the Fermi level are averaged over about 0.1 eV.", "A label such as Rh1 counts that element's sites, in the structure's order.", "The formation energy is relative to fcc Rh, fcc Pt and fcc Ag.", "Our list of phases has no other structure of this formula, so none was compared.", "The magnetic orders were compared without spin–orbit coupling, which is strong on Rh, and can change which is lowest.", "r²SCAN can give a metal moments that are too large, or that the real one lacks, and can choose the wrong order."], "structure": {"cell": {"a": 14.352, "b": 8.311, "c": 4.806, "beta": 109.19}, "sites": [["Rh", "2a", 0, 0, 0], ["Rh", "4i", 0.1668, 0, 0.8339], ["Rh", "4i", 0.3309, 0, 0.6733], ["Pt", "4g", 0, 0.3324, 0], ["Pt", "4h", 0, 0.1619, 0.5], ["Pt", "8j", 0.166, 0.1655, 0.334], ["Pt", "8j", 0.168, 0.334, 0.8347], ["Ag", "2d", 0, 0.5, 0.5]], "relaxed_in": "r²SCAN", "before_relaxation": {"source": "a calculated one from the Alexandria database", "space_group": "C2/m", "cell": {"a": 14.464, "b": 8.36, "c": 4.833, "beta": 109.47}, "sites": [["Rh", "2a", 0, 0, 0], ["Rh", "4i", 0.1658, 0, 0.8347], ["Rh", "4i", 0.331, 0, 0.6711], ["Pt", "4g", 0, 0.3317, 0], ["Pt", "4h", 0, 0.1635, 0.5], ["Pt", "8j", 0.1664, 0.1659, 0.3337], ["Pt", "8j", 0.1674, 0.3342, 0.8335], ["Ag", "2d", 0, 0.5, 0.5]]}}, "values": {"formation_energy_eV_per_atom": -0.002, "energy_above_hull_meV_per_atom": 31, "cohesive_energy_eV_per_atom": 5.46, "band_gap_eV": 0.0, "states_at_fermi_level_per_eV_per_atom": 1.2, "unenhanced_sommerfeld_coefficient_mJ_per_K2_per_mol_of_atoms": 2.82, "density_g_per_cm3": 18.18, "volume_Å3_per_atom": 15.04, "magnetic_order": "ferromagnetic", "kind_of_order_is_decided_in_this_method": true, "net_moment_μB_per_formula_unit": 9.41, "formation_energy_with_spin_orbit_eV_per_atom": -0.004, "band_gap_with_spin_orbit_eV": 0.0, "states_at_fermi_level_with_spin_orbit_per_eV_per_atom": 1.26, "dimensions_of_bonding": 3, "is_polar": false, "nearest_neighbours_Å": {"Pt–Pt": 2.69, "Rh–Rh": 2.71, "Rh–Pt": 2.73, "Pt–Ag": 2.78}, "neighbours": {"Rh1 and Rh2": "10 Pt at 2.75 to 2.78 Å and 2 Rh at 2.71 to 2.76 Å [cuboctahedron]", "Rh3": "1 Rh at 2.71 Å, 10 Pt at 2.73 to 2.81 Å and 1 Ag at 2.81 Å [cuboctahedron]", "Pt1": "3 Rh (1 at 2.76 and 2 at 2.79 Å), 7 Pt (2 at 2.77, 2 at 2.78 and 3 at 2.79 Å) and 2 Ag at 2.78 Å [cuboctahedron]", "Pt2 and Pt4": "7 Pt at 2.69 to 2.81 Å, 4 Rh at 2.73 to 2.81 Å and 1 Ag at 2.78 to 2.81 Å [cuboctahedron]", "Pt3": "7 Pt at 2.75 to 2.79 Å and 5 Rh (2 at 2.76, 2 at 2.77 and 1 at 2.78 Å) [cuboctahedron]", "Ag": "10 Pt (8 at 2.78 and 2 at 2.81 Å) and 2 Rh at 2.81 Å [cuboctahedron]"}, "lowest_mixture_of_other_formulas": [{"formula": "RhPt2", "space_group": "Immm", "share_of_atoms": 0.667, "formation_energy_eV_per_atom": -0.028, "structure_is_from": "Alexandria"}, {"formula": "RhPt3", "space_group": "I4/mmm", "share_of_atoms": 0.222, "formation_energy_eV_per_atom": -0.025, "structure_is_from": "the Materials Project"}, {"formula": "PtAg", "space_group": "R-3m", "share_of_atoms": 0.111, "formation_energy_eV_per_atom": -0.082, "structure_is_from": "the Materials Project"}], "energy_above_that_mixture_meV_per_atom": 31}, "run_times": {"relaxation_and_ground_state": ["The learned potential PET-MAD, first guess at the structure, which DFT may not use (18 atoms): 9 s on 4 vCPUs (AMD EPYC).", "r²SCAN single point (18 atoms, 40 k-points, spin-polarised): 37 s on 4 vCPUs (Intel Xeon).", "r²SCAN single point, 16 runs (18 atoms): from 19 s (189 k-points, light settings) to 72 s (768 k-points, spin-polarised) on 16 vCPUs, summing to 9.6 min.", "r²SCAN relaxation, 3 runs (18 atoms): from 23 s (135 k-points, 5 steps) to 3.4 min (768 k-points, spin-polarised, 4 steps) on 16 vCPUs (Intel Xeon), summing to 4.5 min.", "r²SCAN single point with band energies (18 atoms, 768 k-points, bands at 222 k-points, spin-polarised): 3.2 min on 16 vCPUs (Intel Xeon).", "r²SCAN single point with density of states (18 atoms, 75 k-points, 600-point k-mesh for the density of states, spin-polarised): 70 s on 16 vCPUs (Intel Xeon).", "r²SCAN+SOC single point with density of states (18 atoms, 75 k-points, 600-point k-mesh for the density of states): 3.2 min on 16 vCPUs (Intel Xeon).", "Together these used 5.8 vCPU-hours."]}}